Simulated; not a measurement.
{"material": "amorphous Si₀.₆Sc₀.₄O₁.₈ on Si₃Ge", "family": "amorphous insulators on silicon, germanium and other cubic channels", "design": {"channel": "Si3Ge", "host": "Si", "guest": "Sc", "share": 0.4, "nitrogen": 0}, "what": "one periodic stack of amorphous Si₀.₆Sc₀.₄O₁.₈ and Si₃Ge(001), with two interfaces", "formula": "Sc18Ge24O97Si91", "method": "A stack is periodic, with two abrupt interfaces on Si₃Ge(001), and has no native oxide, interlayer, hydrogen or fixed charge. The insulator has just enough extra anions to take the electrons of the faces' cut bonds. The channel is an unstrained, ordered cell of eight atoms, and not a random alloy. The insulator was melted and quenched between the faces by the learned potential PET-MAD, with every mass set to 25 u, under restraints that keep the channel whole, its back bonds free of anions, the anions apart and the film unpolarised. Then r²SCAN relaxed it for up to about eight steps at one k-point, with the channel's inner planes held, and lined up the two sides by the potentials at their atoms. The insulator's edges are medians over 6 cells of the glass alone, which PET-MAD quenched and r²SCAN relaxed. They are from PBE0 with 1/ε∞ of exact exchange, in one snapshot of PET-MAD's zero-point and 300 K vibrations. The channel's edges are HSE06's at r²SCAN's lattice, with the valence edge raised as spin–orbit coupling raises r²SCAN's. The code is our DFT code, but for the channel's lattice and spin–orbit shift and the glass's ε∞, which are VASP's.", "check_against_measurements": {"summary": "This method failed its check, against internal photoemission from one group on 12 channels and photoemission from seven groups on silicon. Between channels, a change in the insulator's conduction edge over the channel's valence edge was 0.68 eV off (root mean square), where 0.5 was allowed and predicting no change gives 0.70. A change of insulator was 0.69 eV off for electrons, against 0.64, and 0.87 for holes, against 0.92. Without silica, both were about twice as far off as predicting no change. Against internal photoemission, the conduction edges of insulators other than silica lay 0.5 eV too low on silicon, on average, and 0.5 eV too high on germanium. Barriers for holes were 0.7 eV too high on average, and Al₂O₃'s and HfO₂'s on silicon 0.9 to 2.3 eV too high. Nine of the alloy channels weren't compared, SiGe among them. The channel's gap, which the barrier for electrons subtracts, is unchecked, as are the density, the permittivity and the bonds.", "properties": {}}, "caveats": ["The potential feels no long-range field, and it sets where the ions near the interface end up, and so the interface's dipole. Melting eight pairs again in r²SCAN moved their mean barriers by up to 0.7 eV, and the standard errors leave that out.", "A stack has a gap if r²SCAN gives it over 0.3 eV at its one k-point. The others are averaged in, and the mean is unsound if they are the majority.", "By our own rule, a cell is partly crystallised if its cations' strongest Bragg peak is over half a perfect crystal's. Glassy ones have 0.15 to 0.4 of it, and some lie between.", "The hybrid's gaps of these glasses can miss those of real films by about 2 eV either way. Silica's is 9.9 eV against a measured 8.9 (Afanas'ev and Stesmans, 2000)."], "against_photoemission": "This very pair wasn't compared. In the check's Si₀.₆Hf₀.₄O₂ on Si, the insulator's conduction edge over the channel's valence edge is 0.28 eV above one group's measured value, and the barrier for holes is 1.22 eV above one group's measured value. In the check's SiO₂ on Si, the insulator's conduction edge over the channel's valence edge is 0.11 eV below the median of 3 series of measurements (whose values span 0.2 eV), and the barrier for holes is 1.13 eV above the median of 5 series of measurements (whose values span 0.5 eV). This design may miss by another amount.", "this_stack": {"electron_barrier_ev": 2.814, "hole_barrier_ev": 4.124, "r2scan_gap_at_one_k_point_ev": 0.946}, "mean_of_all_stacks": {"electron_barrier_ev": 2.685, "hole_barrier_ev": 4.253, "percent_with_a_gap": 60.0}, "partly_crystallised": false, "strongest_bragg_peak_of_the_cations": 0.167, "mean_atom_of_the_channel_faces": {"bonds_to_insulator_anions": 2.0, "bonds_to_insulator_cations": 0.0, "bonds_along_the_face": 0.0, "share_with_under_four_bonds": 0.0}, "largest_force_left_ev_angstrom": 0.119, "quench_ps": 13.8, "structure_from_learned_potential": {"lattice_angstrom": [[10.99, 0.0, 0.0], [0.0, 10.99, 0.0], [0.0, 0.0, 31.718]], "sites_fractional": [["Si", 0.9935, 0.9711, 0.4406], ["Si", 0.2708, 0.2558, 0.4324], ["Si", 0.9414, 0.474, 0.4449], ["Si", 0.2837, 0.7582, 0.4343], ["Si", 0.4686, 0.9791, 0.4301], ["Si", 0.7798, 0.2289, 0.4431], ["Si", 0.4786, 0.4615, 0.4268], ["Si", 0.7814, 0.7707, 0.4379], ["Ge", 0.1115, 0.3763, 0.4004], ["Si", 0.3675, 0.118, 0.3853], ["Ge", 0.1258, 0.859, 0.3944], ["Si", 0.3797, 0.6173, 0.3885], ["Ge", 0.6314, 0.3442, 0.3938], ["Si", 0.8893, 0.112, 0.3938], ["Ge", 0.6256, 0.8687, 0.3946], ["Si", 0.8692, 0.6191, 0.3933], ["Si", 1.0, 0.2487, 0.3498], ["Ge", 0.2388, 0.9912, 0.3458], ["Si", 0.9974, 0.7413, 0.3486], ["Ge", 0.2409, 0.4967, 0.3486], ["Si", 0.498, 0.2428, 0.3456], ["Ge", 0.7505, 0.9994, 0.3489], ["Si", 0.5033, 0.7468, 0.3472], ["Ge", 0.7438, 0.4928, 0.3487], ["Si", 0.1236, 0.1264, 0.3032], ["Si", 0.3764, 0.3736, 0.3032], ["Si", 0.1236, 0.6264, 0.3032], ["Si", 0.3764, 0.8736, 0.3032], ["Si", 0.6236, 0.1264, 0.3032], ["Si", 0.8764, 0.3736, 0.3032], ["Si", 0.6236, 0.6264, 0.3032], ["Si", 0.8764, 0.8736, 0.3032], ["Si", 0.9986, 0.0014, 0.2608], ["Si", 0.2514, 0.2486, 0.2608], ["Si", 0.9986, 0.5014, 0.2608], ["Si", 0.2514, 0.7486, 0.2608], ["Si", 0.4986, 0.0014, 0.2608], ["Si", 0.7514, 0.2486, 0.2608], ["Si", 0.4986, 0.5014, 0.2608], ["Si", 0.7514, 0.7486, 0.2608], ["Ge", 0.1236, 0.3736, 0.2175], ["Si", 0.3764, 0.1264, 0.2175], ["Ge", 0.1236, 0.8736, 0.2175], ["Si", 0.3764, 0.6264, 0.2175], ["Ge", 0.6236, 0.3736, 0.2175], ["Si", 0.8764, 0.1264, 0.2175], ["Ge", 0.6236, 0.8736, 0.2175], ["Si", 0.8764, 0.6264, 0.2175], ["Si", 0.9986, 0.2486, 0.1732], ["Ge", 0.2514, 0.0014, 0.1732], ["Si", 0.9986, 0.7486, 0.1732], ["Ge", 0.2514, 0.5014, 0.1732], ["Si", 0.4986, 0.2486, 0.1732], ["Ge", 0.7514, 0.0014, 0.1732], ["Si", 0.4986, 0.7486, 0.1732], ["Ge", 0.7514, 0.5014, 0.1732], ["Si", 0.1236, 0.1264, 0.1299], ["Si", 0.3764, 0.3736, 0.1299], ["Si", 0.1236, 0.6264, 0.1299], ["Si", 0.3764, 0.8736, 0.1299], ["Si", 0.6236, 0.1264, 0.1299], ["Si", 0.8764, 0.3736, 0.1299], ["Si", 0.6236, 0.6264, 0.1299], ["Si", 0.8764, 0.8736, 0.1299], ["Si", 0.0059, 0.9962, 0.0864], ["Si", 0.2575, 0.2454, 0.0864], ["Si", 0.9976, 0.5046, 0.0898], ["Si", 0.2557, 0.7481, 0.0849], ["Si", 0.498, 0.0006, 0.0892], ["Si", 0.7594, 0.2425, 0.09], ["Si", 0.4969, 0.503, 0.0873], ["Si", 0.7504, 0.7518, 0.0869], ["Ge", 0.1281, 0.3804, 0.0492], ["Si", 0.3875, 0.1208, 0.0424], ["Ge", 0.127, 0.8716, 0.04], ["Si", 0.3939, 0.6353, 0.0397], ["Ge", 0.6263, 0.3661, 0.0515], ["Si", 0.8985, 0.1385, 0.0456], ["Ge", 0.6162, 0.8751, 0.0449], ["Si", 0.8821, 0.6322, 0.0455], ["Si", 0.9897, 0.2935, 0.0021], ["Ge", 0.2708, 0.9884, 0.9959], ["Si", 0.0241, 0.7191, 0.9985], ["Ge", 0.2421, 0.5173, 0.0035], ["Si", 0.5396, 0.2284, 0.0038], ["Ge", 0.752, 0.0186, 0.0102], ["Si", 0.4927, 0.7793, 0.9915], ["Ge", 0.7626, 0.4831, 0.01], ["Si", 0.0716, 0.5967, 0.8477], ["O", 0.926, 0.6331, 0.847], ["O", 0.2829, 0.4523, 0.9526], ["O", 0.4624, 0.1894, 0.6171], ["O", 0.2776, 0.8389, 0.6351], ["Si", 0.8116, 0.6101, 0.5149], ["O", 0.8019, 0.8278, 0.8933], ["O", 0.0937, 0.329, 0.6863], ["Sc", 0.4079, 0.3499, 0.6291], ["O", 0.1578, 0.7092, 0.8662], ["Sc", 0.4816, 0.8412, 0.6394], ["O", 0.7786, 0.4618, 0.8141], ["Si", 0.6454, 0.4642, 0.9187], ["O", 0.672, 0.0845, 0.9013], ["O", 0.5606, 0.3731, 0.6779], ["O", 0.6807, 0.2145, 0.7789], ["O", 0.6032, 0.1316, 0.6996], ["O", 0.4065, 0.7392, 0.8828], ["O", 0.0547, 0.0231, 0.4827], ["O", 0.5412, 0.339, 0.5183], ["Sc", 0.2649, 0.6089, 0.5294], ["Si", 0.5462, 0.1784, 0.7895], ["Sc", 0.9881, 0.632, 0.6006], ["Si", 0.9663, 0.0953, 0.8951], ["O", 0.2153, 0.9182, 0.7373], ["O", 0.1508, 0.6939, 0.5775], ["O", 0.3775, 0.8673, 0.9854], ["O", 0.3754, 0.8712, 0.4472], ["O", 0.7069, 0.5114, 0.527], ["O", 0.6276, 0.8955, 0.7304], ["O", 0.4982, 0.4598, 0.9106], ["O", 0.2281, 0.0485, 0.9483], ["O", 0.2887, 0.4264, 0.8121], ["O", 0.8711, 0.951, 0.7823], ["O", 0.7471, 0.9503, 0.5456], ["Si", 0.8252, 0.169, 0.6135], ["O", 0.4797, 0.0594, 0.7641], ["O", 0.6943, 0.3258, 0.9151], ["Si", 0.5557, 0.0387, 0.874], ["O", 0.9898, 0.9656, 0.9179], ["Si", 0.474, 0.0934, 0.5795], ["O", 0.3582, 0.1194, 0.5482], ["O", 0.8961, 0.4874, 0.7323], ["O", 0.9297, 0.5802, 0.6616], ["O", 0.9312, 0.2073, 0.7842], ["O", 0.1042, 0.2295, 0.5592], ["Sc", 0.4482, 0.5285, 0.6974], ["O", 0.5696, 0.7489, 0.9505], ["O", 0.438, 0.5434, 0.6267], ["O", 0.4694, 0.549, 0.5441], ["O", 0.9363, 0.25, 0.6317], ["Si", 0.7854, 0.584, 0.84], ["O", 0.7506, 0.1485, 0.4856], ["O", 0.4413, 0.0299, 0.904], ["O", 0.536, 0.5333, 0.4676], ["O", 0.2436, 0.6874, 0.4767], ["O", 0.7097, 0.7065, 0.8266], ["Si", 0.3129, 0.2906, 0.7948], ["O", 0.8731, 0.1718, 0.9266], ["O", 0.3294, 0.6783, 0.8101], ["O", 0.3842, 0.3534, 0.4464], ["O", 0.8951, 0.0604, 0.851], ["Sc", 0.4449, 0.1997, 0.499], ["O", 0.8701, 0.3739, 0.9909], ["O", 0.2139, 0.4415, 0.529], ["O", 0.8493, 0.0287, 0.6296], ["O", 0.5945, 0.7119, 0.5956], ["O", 0.5859, 0.1248, 0.5464], ["Si", 0.656, 0.7792, 0.6985], ["Sc", 0.2309, 0.9702, 0.6781], ["Sc", 0.0295, 0.8826, 0.7455], ["O", 0.6013, 0.91, 0.8538], ["O", 0.3695, 0.7265, 0.5736], ["Sc", 0.1773, 0.0789, 0.5257], ["O", 0.8175, 0.1715, 0.563], ["O", 0.747, 0.7066, 0.4831], ["O", 0.8592, 0.3519, 0.4547], ["Sc", 0.2618, 0.0111, 0.7899], ["Si", 0.2664, 0.5597, 0.7881], ["O", 0.7023, 0.5623, 0.8856], ["Si", 0.9736, 0.9493, 0.6385], ["Si", 0.2932, 0.7608, 0.8513], ["O", 0.5344, 0.1392, 0.8383], ["O", 0.2349, 0.3457, 0.607], ["O", 0.4936, 0.9581, 0.5959], ["O", 0.9293, 0.5475, 0.4908], ["O", 0.5309, 0.6984, 0.6924], ["O", 0.5142, 0.0631, 0.4679], ["O", 0.2363, 0.155, 0.6767], ["O", 0.4662, 0.2983, 0.9676], ["Si", 0.9444, 0.0724, 0.8011], ["Sc", 0.279, 0.088, 0.8902], ["O", 0.093, 0.0235, 0.6211], ["O", 0.2164, 0.9172, 0.5542], ["Si", 0.5698, 0.4776, 0.5133], ["Sc", 0.1378, 0.3392, 0.9083], ["Si", 0.7267, 0.0914, 0.533], ["O", 0.2596, 0.1852, 0.4776], ["O", 0.936, 0.8186, 0.6184], ["Sc", 0.7525, 0.8291, 0.5914], ["O", 0.1251, 0.6186, 0.986], ["O", 0.4556, 0.292, 0.7814], ["Sc", 0.1141, 0.2049, 0.6268], ["Sc", 0.7744, 0.8745, 0.8327], ["O", 0.6749, 0.5169, 0.965], ["O", 0.084, 0.4789, 0.8774], ["O", 0.7658, 0.6927, 0.7137], ["Si", 0.6558, 0.259, 0.6799], ["O", 0.3171, 0.2812, 0.9022], ["O", 0.0813, 0.0181, 0.7948], ["O", 0.9541, 0.7579, 0.9558], ["O", 0.0179, 0.9428, 0.6875], ["Si", 0.8852, 0.869, 0.9319], ["O", 0.7017, 0.2244, 0.6325], ["O", 0.6662, 0.161, 0.9786], ["O", 0.3253, 0.5539, 0.7417], ["O", 0.332, 0.375, 0.6863], ["O", 0.2805, 0.9091, 0.8415], ["O", 0.7803, 0.303, 0.7039], ["Si", 0.7279, 0.1901, 0.9288], ["Si", 0.4792, 0.6289, 0.5872], ["O", 0.035, 0.4614, 0.5856], ["Si", 0.2442, 0.81, 0.5857], ["O", 0.2849, 0.1717, 0.8241], ["Sc", 0.9283, 0.3921, 0.6769], ["Si", 0.1425, 0.3745, 0.5665], ["O", 0.2329, 0.2579, 0.7525], ["Si", 0.899, 0.6237, 0.7116], ["O", 0.994, 0.7142, 0.7331], ["O", 0.4314, 0.9603, 0.6876], ["Si", 0.2262, 0.285, 0.7025], ["Si", 0.3939, 0.3733, 0.9314], ["Sc", 0.5805, 0.7444, 0.8874], ["O", 0.1207, 0.5769, 0.7991], ["O", 0.8495, 0.6743, 0.5594], ["O", 0.8008, 0.9347, 0.9673], ["O", 0.0754, 0.2813, 0.9625], ["O", 0.883, 0.8736, 0.4508], ["O", 0.0892, 0.1686, 0.8854], ["Sc", 0.8118, 0.3358, 0.7697], ["O", 0.6742, 0.8475, 0.6532], ["Si", 0.5382, 0.0112, 0.7185]]}, "structure_after_r2scan": {"lattice_angstrom": [[10.99, 0.0, 0.0], [0.0, 10.99, 0.0], [0.0, 0.0, 31.718]], "sites_fractional": [["Si", 0.9891, 0.9804, 0.4365], ["Si", 0.2663, 0.2641, 0.4287], ["Si", 0.9362, 0.4828, 0.4419], ["Si", 0.2815, 0.7641, 0.4307], ["Si", 0.464, 0.9868, 0.4276], ["Si", 0.7731, 0.2395, 0.4395], ["Si", 0.4748, 0.4702, 0.4239], ["Si", 0.7784, 0.7787, 0.4338], ["Ge", 0.1067, 0.3829, 0.3993], ["Si", 0.3634, 0.1236, 0.3832], ["Ge", 0.1229, 0.864, 0.3929], ["Si", 0.3774, 0.6235, 0.3857], ["Ge", 0.6271, 0.3499, 0.3929], ["Si", 0.8845, 0.12, 0.392], ["Ge", 0.6216, 0.876, 0.3935], ["Si", 0.8669, 0.6255, 0.3909], ["Si", 0.9997, 0.2515, 0.3486], ["Ge", 0.2391, 0.9921, 0.3444], ["Si", 0.998, 0.7437, 0.3471], ["Ge", 0.2404, 0.4975, 0.3476], ["Si", 0.4978, 0.2441, 0.3447], ["Ge", 0.7506, 0.0014, 0.3476], ["Si", 0.5045, 0.7501, 0.3459], ["Ge", 0.7441, 0.4942, 0.3476], ["Si", 0.1236, 0.1264, 0.3032], ["Si", 0.3764, 0.3736, 0.3032], ["Si", 0.1236, 0.6264, 0.3032], ["Si", 0.3764, 0.8736, 0.3032], ["Si", 0.6236, 0.1264, 0.3032], ["Si", 0.8764, 0.3736, 0.3032], ["Si", 0.6236, 0.6264, 0.3032], ["Si", 0.8764, 0.8736, 0.3032], ["Si", 0.9986, 0.0014, 0.2608], ["Si", 0.2514, 0.2486, 0.2608], ["Si", 0.9986, 0.5014, 0.2608], ["Si", 0.2514, 0.7486, 0.2608], ["Si", 0.4986, 0.0014, 0.2608], ["Si", 0.7514, 0.2486, 0.2608], ["Si", 0.4986, 0.5014, 0.2608], ["Si", 0.7514, 0.7486, 0.2608], ["Ge", 0.1236, 0.3736, 0.2175], ["Si", 0.3764, 0.1264, 0.2175], ["Ge", 0.1236, 0.8736, 0.2175], ["Si", 0.3764, 0.6264, 0.2175], ["Ge", 0.6236, 0.3736, 0.2175], ["Si", 0.8764, 0.1264, 0.2175], ["Ge", 0.6236, 0.8736, 0.2175], ["Si", 0.8764, 0.6264, 0.2175], ["Si", 0.9986, 0.2486, 0.1732], ["Ge", 0.2514, 0.0014, 0.1732], ["Si", 0.9986, 0.7486, 0.1732], ["Ge", 0.2514, 0.5014, 0.1732], ["Si", 0.4986, 0.2486, 0.1732], ["Ge", 0.7514, 0.0014, 0.1732], ["Si", 0.4986, 0.7486, 0.1732], ["Ge", 0.7514, 0.5014, 0.1732], ["Si", 0.1236, 0.1264, 0.1299], ["Si", 0.3764, 0.3736, 0.1299], ["Si", 0.1236, 0.6264, 0.1299], ["Si", 0.3764, 0.8736, 0.1299], ["Si", 0.6236, 0.1264, 0.1299], ["Si", 0.8764, 0.3736, 0.1299], ["Si", 0.6236, 0.6264, 0.1299], ["Si", 0.8764, 0.8736, 0.1299], ["Si", 0.0035, 0.9986, 0.0859], ["Si", 0.2565, 0.2469, 0.086], ["Si", 0.998, 0.5044, 0.0895], ["Si", 0.2536, 0.75, 0.0846], ["Si", 0.498, 0.0001, 0.0887], ["Si", 0.7565, 0.245, 0.0894], ["Si", 0.4955, 0.5042, 0.0869], ["Si", 0.7497, 0.7525, 0.0867], ["Ge", 0.1257, 0.3801, 0.0476], ["Si", 0.3867, 0.1212, 0.0417], ["Ge", 0.1248, 0.8744, 0.039], ["Si", 0.3898, 0.636, 0.0387], ["Ge", 0.6245, 0.3695, 0.0497], ["Si", 0.8938, 0.1399, 0.0441], ["Ge", 0.6144, 0.874, 0.0434], ["Si", 0.8806, 0.632, 0.0451], ["Si", 0.9852, 0.294, 0.0007], ["Ge", 0.271, 0.9894, 0.9951], ["Si", 0.0202, 0.7218, 0.9981], ["Ge", 0.2349, 0.5223, 0.0026], ["Si", 0.5345, 0.2329, 0.0024], ["Ge", 0.749, 0.0176, 0.0097], ["Si", 0.4873, 0.7809, 0.9908], ["Ge", 0.7633, 0.4844, 0.0086], ["Si", 0.06, 0.602, 0.8464], ["O", 0.9146, 0.6377, 0.8448], ["O", 0.2742, 0.4551, 0.9513], ["O", 0.4488, 0.2024, 0.614], ["O", 0.2614, 0.8567, 0.6315], ["Si", 0.8041, 0.621, 0.5114], ["O", 0.8006, 0.8307, 0.8917], ["O", 0.0786, 0.3487, 0.6818], ["Sc", 0.3955, 0.3636, 0.6265], ["O", 0.145, 0.7151, 0.8647], ["Sc", 0.4643, 0.8546, 0.6354], ["O", 0.7642, 0.4716, 0.811], ["Si", 0.6389, 0.4716, 0.9185], ["O", 0.6631, 0.1002, 0.897], ["O", 0.5462, 0.3857, 0.6757], ["O", 0.6636, 0.2285, 0.7731], ["O", 0.5896, 0.1431, 0.6942], ["O", 0.3949, 0.7483, 0.8808], ["O", 0.0483, 0.0354, 0.4786], ["O", 0.5323, 0.3519, 0.5138], ["Sc", 0.2543, 0.6222, 0.5266], ["Si", 0.531, 0.1894, 0.7855], ["Sc", 0.9773, 0.6483, 0.5974], ["Si", 0.9592, 0.1021, 0.8946], ["O", 0.2013, 0.9337, 0.7345], ["O", 0.1387, 0.7103, 0.5733], ["O", 0.3741, 0.8691, 0.9809], ["O", 0.3717, 0.8776, 0.4436], ["O", 0.6976, 0.5242, 0.5235], ["O", 0.6125, 0.9095, 0.7252], ["O", 0.4912, 0.4655, 0.9109], ["O", 0.2234, 0.0493, 0.9474], ["O", 0.2826, 0.4397, 0.812], ["O", 0.8587, 0.9616, 0.7807], ["O", 0.7362, 0.9627, 0.5415], ["Si", 0.8116, 0.1864, 0.6103], ["O", 0.4643, 0.0726, 0.759], ["O", 0.6893, 0.3342, 0.9136], ["Si", 0.5484, 0.0481, 0.8708], ["O", 0.984, 0.9719, 0.9167], ["Si", 0.4627, 0.1068, 0.5764], ["O", 0.3483, 0.1333, 0.5448], ["O", 0.878, 0.5022, 0.7284], ["O", 0.9164, 0.5965, 0.6582], ["O", 0.9146, 0.2163, 0.7826], ["O", 0.0927, 0.2457, 0.5554], ["Sc", 0.4343, 0.5397, 0.6957], ["O", 0.562, 0.7494, 0.9489], ["O", 0.4276, 0.5546, 0.6232], ["O", 0.4581, 0.5618, 0.5405], ["O", 0.9225, 0.27, 0.6271], ["Si", 0.773, 0.5913, 0.8385], ["O", 0.7405, 0.1601, 0.482], ["O", 0.4331, 0.037, 0.9], ["O", 0.5279, 0.5463, 0.4642], ["O", 0.2377, 0.6946, 0.473], ["O", 0.6991, 0.7141, 0.8246], ["Si", 0.2987, 0.3048, 0.7924], ["O", 0.8648, 0.1779, 0.9251], ["O", 0.3149, 0.6925, 0.8081], ["O", 0.3785, 0.3631, 0.4417], ["O", 0.8887, 0.0672, 0.85], ["Sc", 0.4384, 0.2095, 0.4957], ["O", 0.8688, 0.3769, 0.9871], ["O", 0.2009, 0.4562, 0.5244], ["O", 0.8355, 0.048, 0.6281], ["O", 0.5857, 0.7221, 0.59], ["O", 0.5755, 0.1383, 0.5436], ["Si", 0.6407, 0.7927, 0.6939], ["Sc", 0.2168, 0.9875, 0.6757], ["Sc", 0.0163, 0.8972, 0.7427], ["O", 0.5962, 0.9176, 0.8526], ["O", 0.3589, 0.7398, 0.5721], ["Sc", 0.1676, 0.0935, 0.5221], ["O", 0.8059, 0.1843, 0.5598], ["O", 0.741, 0.7166, 0.479], ["O", 0.8547, 0.3606, 0.4514], ["Sc", 0.2492, 0.0194, 0.7888], ["Si", 0.2559, 0.5705, 0.7873], ["O", 0.6908, 0.5681, 0.8836], ["Si", 0.9596, 0.9669, 0.6352], ["Si", 0.2795, 0.7701, 0.8506], ["O", 0.524, 0.1433, 0.8334], ["O", 0.2248, 0.3612, 0.6026], ["O", 0.4815, 0.9699, 0.5916], ["O", 0.9219, 0.5571, 0.4878], ["O", 0.5153, 0.7123, 0.6877], ["O", 0.5081, 0.0717, 0.4654], ["O", 0.2194, 0.1733, 0.675], ["O", 0.4578, 0.2971, 0.9655], ["Si", 0.932, 0.0824, 0.8001], ["Sc", 0.269, 0.0937, 0.8903], ["O", 0.0776, 0.0423, 0.6171], ["O", 0.2086, 0.9308, 0.5497], ["Si", 0.5601, 0.4909, 0.5102], ["Sc", 0.131, 0.3465, 0.908], ["Si", 0.7157, 0.1044, 0.5297], ["O", 0.2546, 0.1948, 0.4741], ["O", 0.9221, 0.8371, 0.6141], ["Sc", 0.7396, 0.8405, 0.587], ["O", 0.1198, 0.6224, 0.9827], ["O", 0.4399, 0.3026, 0.7772], ["Sc", 0.1004, 0.223, 0.6235], ["Sc", 0.7685, 0.8797, 0.8323], ["O", 0.6753, 0.5248, 0.9637], ["O", 0.0729, 0.4827, 0.8753], ["O", 0.7505, 0.7064, 0.7088], ["Si", 0.6424, 0.2724, 0.6767], ["O", 0.3101, 0.2876, 0.8999], ["O", 0.0686, 0.0304, 0.7917], ["O", 0.9489, 0.7661, 0.956], ["O", 0.007, 0.9563, 0.6839], ["Si", 0.8799, 0.8746, 0.9311], ["O", 0.688, 0.2443, 0.6285], ["O", 0.6581, 0.1662, 0.9766], ["O", 0.3154, 0.5646, 0.7409], ["O", 0.315, 0.3935, 0.6825], ["O", 0.2641, 0.9177, 0.8406], ["O", 0.7675, 0.3149, 0.7004], ["Si", 0.7198, 0.1978, 0.9278], ["Si", 0.4689, 0.6404, 0.584], ["O", 0.025, 0.4785, 0.5819], ["Si", 0.2317, 0.8254, 0.5823], ["O", 0.2717, 0.1823, 0.8195], ["Sc", 0.9119, 0.4087, 0.673], ["Si", 0.1311, 0.3903, 0.5625], ["O", 0.2131, 0.288, 0.7503], ["Si", 0.884, 0.6386, 0.7082], ["O", 0.9786, 0.7294, 0.7296], ["O", 0.4161, 0.9752, 0.6827], ["Si", 0.2089, 0.305, 0.7], ["Si", 0.3865, 0.3769, 0.9306], ["Sc", 0.5695, 0.752, 0.8866], ["O", 0.1092, 0.5837, 0.7975], ["O", 0.841, 0.6877, 0.5555], ["O", 0.7883, 0.9435, 0.9633], ["O", 0.0702, 0.2791, 0.9607], ["O", 0.8793, 0.8819, 0.4462], ["O", 0.0815, 0.1752, 0.8836], ["Sc", 0.7978, 0.3466, 0.7668], ["O", 0.6586, 0.8593, 0.6483], ["Si", 0.523, 0.025, 0.7139]]}, "definitions": "The barrier for holes is the channel's valence edge less the insulator's, and that for electrons is the insulator's conduction edge less the channel's. By our own rule, the glass's valence edge passes over one filled level for every 20 anions, which in oxides usually puts it 0.2 to 0.7 eV under the highest, and with nitrogen can put it further. Its conduction edge passes over up to as many empty levels that are spread over fewer than ten atoms.", "run_times": ["r²SCAN and HSE06 on the channel's crystal in our DFT code (8 atoms): 120 s on 16 vCPUs (Intel Xeon).", "melt, quench and vibrations of the glass with PET-MAD, 6 runs (112 atoms): 978 to 3,005 s each on 4 vCPUs (AMD EPYC, Intel Xeon).", "r²SCAN relaxation of the glass in our DFT code, 6 runs (112 atoms): 117 to 459 s each on 16 vCPUs (AMD EPYC).", "levels of the glass in our DFT code, once with HSE06 and twice with dielectric-dependent PBE0, 6 runs (112 atoms): 226 to 379 s each on 16 vCPUs (AMD EPYC, Intel Xeon).", "melt and quench of the insulator on the channel with PET-MAD, 10 runs (230 atoms): 739 to 1,577 s each on 16 vCPUs (AMD EPYC, Intel Xeon).", "r²SCAN relaxation of the stack in our DFT code, 10 runs (230 atoms): 139 to 426 s each on 16 vCPUs (AMD EPYC, Intel Xeon)."]}